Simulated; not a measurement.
{"formula": "Y4SnAsSe2", "space_group": "P2/m", "property": "Bader charges", "method": {"name": "r²SCAN+rVV10, with Bader's analysis of the density", "program": "our DFT code", "known_error": "In our tests on over 100 crystals, our DFT code's and VASP's mean charges of an element differed by 0.01 e in the median, and by about 0.3 e at most, in perchlorates, where our DFT code's match a calculation with all the electrons."}, "notes": ["Sites are numbered by element in the order of the structure's list, and are given only where an element's atoms differ by 0.05 e or more.", "A Bader charge is not an oxidation state: in a salt it's usually smaller, and in an alloy it also counts how the atoms share the space.", "Our own script averages the atoms' charges, and gives any maximum of the density on a bond between two like atoms of a non-metal or metalloid to those atoms.", "Electrons between the atoms, as in an electride, count as an atom's unless the density has a maximum there.", "The values leave out spin–orbit coupling."], "values": {"mean_charges_e": {"Y": 1.74, "Sn": -1.95, "As": -1.93, "Se": -1.53}, "charges_of_unlike_sites_e": {"Y1": 1.77, "Y2": 1.71}, "mean_basin_volumes_Å3": {"Y": 16.3, "Sn": 38.9, "As": 34.2, "Se": 33.2}}, "structure": {"cell": {"a": 7.206, "b": 4.16, "c": 7.237, "beta": 109.47}, "sites": [["Y", "2m", 0.2422, 0, 0.7415], ["Y", "2n", 0.2489, 0.5, 0.2563], ["Sn", "1a", 0, 0, 0], ["As", "1f", 0, 0.5, 0.5], ["Se", "1e", 0.5, 0.5, 0], ["Se", "1g", 0.5, 0, 0.5]], "relaxed_in": "r²SCAN+rVV10", "starting_structure": "a calculated one from the Alexandria database"}, "ground_state": {"method": "r²SCAN+rVV10", "program": "our DFT code", "energy_above_hull_meV_per_atom": 24, "magnetic_order": "none"}, "run_times": {"this_property": ["Our DFT code, r²SCAN+rVV10 single point with Bader charges (8 atoms, 420 k-points): 16 s on 16 vCPUs (AMD EPYC)."]}}